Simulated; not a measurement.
{"formula": "Y2Ru3Ga", "space_group": "R-3m", "property": "magnetocrystalline anisotropy and orbital moments", "method": {"name": "r²SCAN with spin–orbit coupling, in the projected form, by second variation, summed by tetrahedra, without the spins' canting", "program": "dft", "known_error": "On 20 ferromagnetic metals in our tests, given their measured structures and orders, it had the measured easy direction for 16 and the anisotropy constant within a factor of two for 10, but another order can reverse its sign. r²SCAN has no unique form for spins that can tilt. On 60 random magnets with small cells, in the DFT code but with smearing, older PAW data and coarser k-meshes, the spin–orbit part in its multicollinear form, which we trust less, differed from the projected form's by a median of 21%, and had the other sign for 6."}, "notes": ["The anisotropy field is 2K/M, the magnetic hardness is √(K/μ₀M²), and the bound on the energy product is for a coercivity as large as that field.", "The anisotropy is for 0 K, and includes the dipolar energy. We haven't tested the orbital moments against measurements.", "The remaining notes are on the crystal's structure and ground state.", "r²SCAN can give a metal moments that are too large, or that the real one lacks, and can choose the wrong order."], "caution": "The crystal's structure or ground state is in some doubt; see the notes after the results.", "values": {"anisotropy_constant_MJ_per_m3": 0.45, "anisotropy_energy_meV_per_magnetic_atom": 0.1, "easy_axis": "c", "direction_is_clear_of_the_k_point_error": true, "anisotropy_field_T": 5.2, "magnetic_hardness_parameter": 3.45, "bound_on_the_energy_product_kJ_per_m3": 9, "spin_magnetisation_T": 0.22, "orbital_moments_μB": {"spins along c": {"Y": -0.003, "Ru": 0.05, "Ga": 0.001}, "spins along a": {"Y": -0.008, "Ru": 0.052, "Ga": -0.004}}}, "structure": {"cell": {"a": 5.404, "c": 12.753}, "sites": [["Y", "6c", 0, 0, 0.3759], ["Ru", "9d", 0.5, 0, 0.5], ["Ga", "3a", 0, 0, 0]], "relaxed_in": "r²SCAN", "starting_structure": "a calculated one from the Alexandria database"}, "ground_state": {"method": "r²SCAN", "program": "dft", "energy_above_hull_meV_per_atom": 2, "magnetic_order": "ferromagnetic", "kind_of_order_is_decided_in_this_method": false}, "notes_on_the_results": {"notes": ["Spin–orbit coupling is added to the collinear state by second variation. In r²SCAN the spin moments within atomic spheres are Y −0.15, Ru 0.85 μB.", "The easy axis is c. Spins at right angles to it, along a, cost 0.100 meV per magnetic atom more, so K = 0.45 MJ/m³, to within about 0.04 from the k-points and how they are summed.", "In meV per magnetic atom, the energy along a less that along c is made of +0.103 from spin–orbit coupling in second variation with smearing, +0.001 from removing the smearing and −0.005 from the dipolar fields between the atoms (without a sample's shape). Half the change in each element's spin–orbit energy is Y −0.008, Ru +0.112, Ga −0.012. That splits what two elements cause together equally between them, and would add up to the first part if second order were exact.", "Orbital moments are means over a site's atoms, projected on orthogonalised (Löwdin) atomic orbitals, in second variation, and positive where parallel to the atom's spin.", "The dipolar part is summed over the spin density of the run without spin–orbit coupling. It leaves out each atom's field on itself, taking an atom to be all the points that lie nearest to it. With touching spheres as the atoms, it would be −0.004 meV per magnetic atom, in place of −0.005.", "In its projected form, r²SCAN sees the spin density only along the direction that is being tested, so a tilt of the spins away from that direction has no exchange field. Symmetry lets the spins cant when they lie along some of these directions. The projected form leaves out the energy of that canting, which can exceed the whole anisotropy, and reverse its sign.", "The finest k-mesh has 2,744 points. The directions' energies are summed on it by tetrahedra, which have no smearing but converge more slowly with the k-mesh. The density, the spin and orbital moments and the elements' shares have a Gaussian smearing of 0.1 eV. The PAW data and the cutoff, of 495 eV, are the defaults of the DFT code.", "The remaining notes are on the crystal's structure and ground state.", "The magnetic order is undecided, since the lowest states are too close to rank with confidence.", "The ground state leaves out spin–orbit coupling, which is strong on Ru, and can change or remove the moments, and with them the order and any gap."]}, "run_times": {"this_property": ["r²SCAN single point (6 atoms, 7×7×7 k-mesh, spin-polarised): 13 s on 4 vCPUs (Intel Xeon).", "NumPy and SciPy, dipolar sum over the spin density: 3 s on 4 vCPUs (Intel Xeon).", "r²SCAN single point with force-theorem magnetic anisotropy, continued from the converged state (6 atoms, 7×7×7 k-mesh, 14×14×14 k-mesh for the non-self-consistent bands, spin-polarised): 2.0 min on 4 vCPUs (Intel Xeon).", "Together these used 8.9 vCPU-minutes."]}}